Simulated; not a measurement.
{"formula": "K2AgYCl6", "space_group": "P2_1/c", "property": "refractive index and optical absorption", "method": {"name": "r²SCAN+rVV10 by independent particles, moved to HSE06's gap, without excitons, local fields, phonons or spin–orbit coupling", "program": "dft", "known_error": "In our tests on 54 crystals with direct gaps over 1.2 eV, it missed the refractive index measured below the gap by 3% on average, while Abbe numbers were about a quarter too high, and absorption near the edge was often only half the measured."}, "notes": ["The onsets rest on HSE06's gap, which is too narrow in such halides, and leave out excitons, which lower a real edge and so take back part of that error. In our tests on five, that gap lay from 1.5 eV under the measured edge of absorption to 0.3 above it.", "The remaining notes are on the crystal's structure and ground state.", "r²SCAN+rVV10 puts Cu's and Ag's filled d levels too high, so such a compound's gap is typically 1 to 2 eV too narrow, and can close."], "values": {"refractive_index_at_long_wavelengths": 1.72, "electronic_permittivity": 2.96, "refractive_index_at_589_nm": 1.75, "refractive_index_at_589_nm_by_polarisation": {"at 23° from a": 1.74, "along b": 1.75, "at 57° from c": 1.75}, "birefringence_at_long_wavelengths": 0.01, "birefringence_at_589_nm": 0.011, "abbe_number": 40, "onset_of_direct_absorption_at_1_per_μm_eV": 5.49, "onset_above_band_gap_eV": 0.28, "onset_of_direct_absorption_at_10_per_μm_eV": 5.63, "direct_absorption_at_589_nm_per_μm": 0, "efficiency_of_an_ideal_solar_cell_0.5_μm_thick_by_direct_absorption_percent": 0.0}, "structure": {"cell": {"a": 7.039, "b": 7.545, "c": 12.23, "beta": 123.69}, "sites": [["K", "4e", 0.2179, 0.0816, 0.7485], ["Ag", "2a", 0, 0, 0], ["Y", "2d", 0.5, 0, 0.5], ["Cl", "4e", 0.1438, 0.187, 0.45], ["Cl", "4e", 0.2677, 0.703, 0.4492], ["Cl", "4e", 0.357, 0.0255, 0.2515]], "relaxed_in": "r²SCAN+rVV10", "starting_structure": "a calculated one from the Alexandria database"}, "ground_state": {"method": "r²SCAN+rVV10", "program": "dft", "energy_above_hull_meV_per_atom": 23, "magnetic_order": "none"}, "notes_on_the_results": {"notes": ["Every transition is moved up by 1.14 eV, which makes the least direct gap 5.43 eV, as in HSE06. The band gap in HSE06 is 5.21 eV, and without phonons nothing is absorbed between the two.", "The transition across r²SCAN+rVV10's least direct gap, at Γ, is forbidden or nearly so: its Kane energy 2|p|²/m is under 0.01 eV. The first transition at that point whose mean Kane energy is 1 eV or more lies 1.48 eV higher.", "The polarisations' onsets lie close together: their spread, from where one reaches 1 per μm to where all do, is 0.04 eV.", "Up to 12 eV, the mean ε₂, smoothed by 0.1 eV, has peaks of 1.2 at 5.9 eV, 5.0 at 7.5 eV and 4.2 at 10.8 eV."]}, "run_times": {"this_property": ["HSE06 single point with band energies (20 atoms, 12 k-points, bands at 7 k-points): 28 s on 16 vCPUs (AMD EPYC).", "r²SCAN+rVV10 single point with independent-particle optics (20 atoms, 36 k-points, 18-point k-mesh for the optics, 197 bands, k·p interpolation between the k-points): 61 s on 16 vCPUs (Intel Xeon).", "r²SCAN+rVV10 single point with independent-particle optics (20 atoms, 36 k-points, 1 k-point for the optics, 58 empty bands): 15 s on 16 vCPUs (AMD EPYC).", "Together these used 28 vCPU-minutes."]}}